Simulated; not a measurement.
{"formula": "ZnCoO3", "space_group": "C2/c", "property": "orbital make-up of the electronic states", "method": {"name": "r²SCAN+U (U = 2.3 eV on Co), with Löwdin's projections of the states", "program": "our DFT code", "known_error": "In our tests on eleven compounds of Cr to Ni, VASP's U, which acts on other orbitals than our DFT code's, gave the d states 1 to 9 points more of the valence edge, in one made the lowest empty state another band's, and moved the d states' centre up by up to 0.4 eV and the anion's p down by up to 0.6 in the five where those were compared, while another choice of orbitals often changes a share by 10 to 60% of itself."}, "notes": ["Our DFT code projects the states on free atoms' orbitals, made orthogonal by Löwdin's method, and our own script averages over energy, so counts and shares are approximate.", "A shell's centre is the mean energy of the middle 80% of its filled states, over all its element's atoms, and its marks are the means around their 10% and 90% points. Its count includes its share of the bonds, so a formally empty shell has one too.", "What a shell has below the lowest energy that is counted, as in the 2s bands of N, O and F, is left out, so its count can be short.", "In our tests against measurement (in arXiv:1505.05245 and arXiv:2007.11150), r²SCAN put the d states of Zn and Cd 1.6 to 3.2 eV too high.", "Energies are from the valence-band top, and states are counted down to −12 eV, or −17 for Zn 3d. A shell may have gaps between its marks, so its centre is a mean and needn't be a level. Weight in a distant band can pull a mark far out, and the centre too.", "The U lowers the filled states of the shell that it acts on and raises the empty ones, so these figures depend on its size.", "The shares of the highest filled and the lowest empty state are means over any states that are degenerate with them. Those within 0.3 eV can differ, since a flatter band nearby can outweigh that state.", "The rest of the states lies in shells that aren't named, such as most elements' outer s, or in no orbital, as between the atoms. Most metals' empty p shells aren't projected on, so their neighbours' counts and shares take in part of that weight.", "The remaining notes are on the crystal's structure and ground state.", "In our tests on oxides, the gap in r²SCAN with a U missed measured ones by 0.5 eV on average, and was about as often too wide as too narrow.", "r²SCAN+U can choose the wrong magnetic order, or give one to a crystal that really has none."], "caution": "The crystal's structure or ground state is in some doubt; see the notes after the results.", "values": {"filled_shells": {"Zn 3d": {"electrons_per_atom": 9.9, "centre_eV": -4.94, "lower_mark_eV": -6.2, "upper_mark_eV": -2.7}, "Co 3d": {"electrons_per_atom": 6.9, "centre_eV": -3.78, "lower_mark_eV": -6.5, "upper_mark_eV": -1.3}, "O 2p": {"electrons_per_atom": 5.0, "centre_eV": -3.53, "lower_mark_eV": -6.5, "upper_mark_eV": -0.8}}, "shares_within_0.3_eV_of_the_valence_band_top_percent": {"O 2p": 70, "Co 3d": 20, "Zn 3d": 8, "the rest": 2}, "shares_within_0.3_eV_of_the_conduction_band_bottom_percent": {"Co 3d": 68, "O 2p": 28, "Zn 3d": 1, "the rest": 3}, "shares_of_the_highest_filled_state_percent": {"O 2p": 70, "Co 3d": 19, "Zn 3d": 10, "the rest": 2}, "shares_of_the_lowest_empty_state_percent": {"Co 3d": 71, "O 2p": 24, "Zn 3d": 1, "the rest": 3}}, "structure": {"cell": {"a": 9.436, "b": 8.481, "c": 5.037, "beta": 97.37}, "sites": [["Zn", "8f", 0.1846, 0.0947, 0.3048], ["Co", "4e", 0, 0.411, 0.25], ["Co", "4e", 0, 0.7542, 0.25], ["O", "8f", 0.1018, 0.418, 0.6086], ["O", "8f", 0.1023, 0.2671, 0.0946], ["O", "8f", 0.1272, 0.1075, 0.6535]], "relaxed_in": "r²SCAN+U (U = 2.3 eV on Co)", "starting_structure": "a calculated one from the Materials Project"}, "ground_state": {"method": "r²SCAN+U", "program": "our DFT code", "energy_above_hull_meV_per_atom": 164, "magnetic_order": "antiferromagnetic"}, "notes_on_the_results": {"notes": ["The remaining notes are on the crystal's structure and ground state.", "Another structure of this formula, one from the Materials Project in space group P-1, lies 22 meV per atom below the crystal.", "The electrons with a U may settle in several states, and this is the lowest that a search found in this cell."]}, "run_times": {"this_property": ["Our DFT code, r²SCAN+U single point with density of states (20 atoms, 150 k-points, 891-point k-mesh for the density of states, spin-polarised): 3.2 min on 16 vCPUs (AMD EPYC)."]}}